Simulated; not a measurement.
{"formula": "TiPtGe", "space_group": "F-43m", "property": "point defect", "of": {"defect": "Sb on Ge's site"}, "method": {"name": "HSE06 supercell at one k-point, with the atoms held where r²SCAN left them after a search in PBEsol, and corrected for its size", "program": "VASP 6.6.1, with our DFT code for the band gap and the permittivities, and pydefect 0.10.1 for the correction", "known_error": "Twenty donors' levels were 0.13 eV from measured ones on average, but the eight deeper than 0.1 eV were 0.3 off and the worst 1.2."}, "notes": ["Charges from +1 to −1 were calculated, in a supercell of 48 atoms whose images lie 10.3 Å apart. There, at one mean-value k-point, away from Γ, VASP relaxed eight defect structures with PBEsol, and then, with r²SCAN, the best at each charge that the defect held. A relaxation stops, often at its first step in the second functional, once it is predicted to gain under 4 meV more in the first or 8 meV in the second, and that gain is counted. One that runs out of steps may have up to 50 meV left. The size correction (after Kumagai and Oba) uses a static permittivity of 22.", "Only the nearest neighbours are listed, so longer bonds may be left out.", "The remaining notes are on the crystal's structure and ground state.", "In an intermetallic compound, boride, carbide or silicide of a transition metal, the gap in r²SCAN can be too wide as well as too narrow.", "With spin–orbit coupling a gap in r²SCAN is usually too narrow, so it needn't be nearer the real one than the gap without."], "caution": "Some of these results are doubtful; see the notes after them.", "structure": {"cell": {"a": 5.948}, "sites": [["Ti", "4a", 0, 0, 0], ["Pt", "4c", 0.25, 0.25, 0.25], ["Ge", "4b", 0.5, 0.5, 0.5]], "relaxed_in": "r²SCAN", "starting_structure": "a calculated one from the Materials Project"}, "values": {"host_band_gap_eV": 1.63, "stable_charges": [1, 0], "further_charges_may_be_stable": true, "transition_levels": [{"charges": "+1/0", "above_valence_band_eV": 1.38, "below_conduction_band_eV": 0.25}]}, "ground_state": {"method": "r²SCAN", "program": "our DFT code", "energy_above_hull_meV_per_atom": 0, "magnetic_order": "none"}, "notes_on_the_results": {"notes": ["VASP then ran HSE06 on two of the defect's structures and on the perfect cell, with the atoms held. Those are the states that were stable in r²SCAN or might become so, and the hybrid hasn't tested any other charge. The valence-band top is the perfect cell's highest level, moved by r²SCAN's step from its k-point to the true top, and the gap of 1.6 eV is HSE06's by our DFT code. These values leave out spin–orbit coupling, which narrows the ground state's gap by 0.13 eV.", "As the Fermi level rises through the gap, the defect's charge goes from +1 to 0. (+1/0) lies 1.38 eV above the valence-band top and 0.25 eV below the conduction-band bottom. No negative state was found to be stable in the gap.", "Counting from the valence-band top, the study from r²SCAN's energies, in the same gap, has (+1/0) shallow, about 0.016 eV from the conduction-band bottom by a hydrogen-like model.", "At a charge of +1, it has 4 Pt at 2.63 Å and 6 Ti at 3.02 Å, where Ge had 4 Pt at 2.58 Å and 6 Ti at 2.97 Å. At a charge of 0, with one unpaired electron and 67% of the atoms' spin on one Ti, it has 4 Pt at 2.63 Å and 6 Ti at 3.02 Å, where Ge had 4 Pt at 2.58 Å and 6 Ti at 2.97 Å.", "At a charge of 0, HSE06 leaves a force of 0.8 eV/Å, net of any in the perfect cell, on an atom, so that state might gain up to some tenths of an eV by relaxing.", "At a charge of −1 the extra electrons spread widely from each of the search's usual starting structures that settled in PBEsol, whose conduction band lies too low. So four distorted starting structures were relaxed again at a k-point where that band lies 0.35 eV higher. None gave a settled structure with those electrons localised in the gap. A DX centre isn't ruled out."]}, "run_times": {"this_property": ["Our DFT code, r²SCAN single point (3 atoms, 6×6×6 k-mesh): 4 s on 4 vCPUs (AMD EPYC).", "Our DFT code, HSE06 single point with band energies (3 atoms, 7×7×7 k-mesh, bands at 3 k-points): 24 s on 16 vCPUs (AMD EPYC).", "Our DFT code, r²SCAN single point with band energies (3 atoms, 7×7×7 k-mesh, bands at 4 k-points): 6 s on 4 vCPUs (AMD EPYC).", "Our DFT code, r²SCAN DFPT Γ-point phonons, permittivity and Born charges with their ground state (3 atoms, 7×7×7 k-mesh, further k-points of its own for the field's response): 13 s on 4 vCPUs (AMD EPYC).", "pydefect, finite-size charge corrections, 8 runs: 2 s each on 4 vCPUs (Intel Xeon), summing to 16 s.", "Its runs, timed or not, include those on the perfect crystal, and the semilocal search for the defect's structures."]}}